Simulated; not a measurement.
{"formula": "Sr2Pt3GaSn4", "space_group": "P-4m2", "property": "electric field gradients and quadrupole couplings", "method": {"name": "r²SCAN", "program": "dft", "known_error": "These runs use's own PAW data, which differ from the ground state's."}, "notes": ["The gradients are for atoms at rest. Vzz is the tensor's principal value of largest size. A coupling is the size of eQVzz/h, for the isotope's tabulated quadrupole moment Q (Stone, IAEA, INDC(NDS)-0833, 2021). A site's number counts its element's sites in the structure's order.", "Spin–orbit coupling is left out, which can move the gradients at and beside Pt and Sn. In our tests it moved some heavy elements' by next to nothing, and Bi's in Bi₂Se₃ by over half."], "caution": "Some of these results are doubtful; see the notes after them.", "values": {"sites": {"Sr": {"Vzz_1e21_V_per_m2": 2.18, "asymmetry": 0.96, "isotope": "87Sr", "quadrupole_coupling_size_MHz": 16.1, "highest_NQR_line_MHz": 2.47}, "Pt1": {"Vzz_1e21_V_per_m2": -7.28, "asymmetry": 0.0, "Vzz_axis": "along c"}, "Pt2": {"Vzz_1e21_V_per_m2": -4.54, "asymmetry": 0.14, "Vzz_axis": "along c (towards a neighbouring Sn)"}, "Ga": {"Vzz_1e21_V_per_m2": -6.73, "asymmetry": 0.0, "isotope": "69Ga", "quadrupole_coupling_size_MHz": 27.8, "highest_NQR_line_MHz": 13.9}, "Sn1": {"Vzz_1e21_V_per_m2": -9.37, "asymmetry": 0.0}, "Sn2": {"Vzz_1e21_V_per_m2": -7.55, "asymmetry": 0.0}, "Sn3": {"Vzz_1e21_V_per_m2": 6.0, "asymmetry": 0.06}}}, "structure": {"cell": {"a": 4.63, "c": 10.952}, "sites": [["Sr", "2g", 0, 0.5, 0.2464], ["Pt", "1a", 0, 0, 0], ["Pt", "2g", 0, 0.5, 0.6245], ["Ga", "1b", 0.5, 0.5, 0], ["Sn", "1c", 0.5, 0.5, 0.5], ["Sn", "1d", 0, 0, 0.5], ["Sn", "2g", 0, 0.5, 0.8655]], "relaxed_in": "r²SCAN", "starting_structure": "a calculated one from the Alexandria database"}, "ground_state": {"method": "r²SCAN", "program": "dft", "energy_above_hull_meV_per_atom": 39, "magnetic_order": "none"}, "notes_on_the_results": {"notes": ["By Löwdin's projections in the DFT code, Pt1's d orbitals hold 9.14 electrons, and dxy + dx²−y² − (dxz + dyz)/2 − dz² is 0.00, with z along the axis of Vzz; Pt2's d orbitals hold 9.09 electrons, and dxy + dx²−y² − (dxz + dyz)/2 − dz² is −0.05, with z along the axis of Vzz. These counts move charge from anions to cations, so they compare only between sites with like neighbours, and to about 0.03 electron. A positive imbalance makes Vzz more positive, but uneven p orbitals, which aren't counted, often outweigh it.", "The gradient at Pt1 and Pt2 is what is left of large parts that cancel.", "At Sr, Ga, Sn1, Sn2 and Sn3, a coarser mesh of k-points may change the gradient by up to a quarter, or by 0.04 × 10²¹ V/m² where it is small.", "We haven't compared a gradient at Pt1 and Pt2 with measurement, so the known error doesn't cover it.", "Where the asymmetry is near 1, Vzz's sign and axis say little."]}, "run_times": {"this_property": ["r²SCAN single point with electric field gradients (10 atoms, 1,620 k-points): 3.7 min on 4 vCPUs (Intel Xeon).", "r²SCAN single point with electric field gradients on a coarser k-mesh as a check (10 atoms, 784 k-points): 2.6 min on 4 vCPUs (Intel Xeon).", "r²SCAN single point (10 atoms, 384 k-points): 45 s on 4 vCPUs (AMD EPYC).", "Together these used 28 vCPU-minutes."]}}